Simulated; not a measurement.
{"formula": "Sr4Pt2Ag", "space_group": "Cm", "property": "Bader charges", "method": {"name": "r²SCAN, with Bader's analysis of the density", "program": "our DFT code", "known_error": "In our tests on over 100 crystals, our DFT code's and VASP's mean charges of an element differed by 0.01 e in the median, and by about 0.3 e at most, in perchlorates, where our DFT code's match a calculation with all the electrons."}, "notes": ["Sites are numbered by element in the order of the structure's list, and are given only where an element's atoms differ by 0.05 e or more.", "A Bader charge is not an oxidation state: in a salt it's usually smaller, and in an alloy it also counts how the atoms share the space.", "Our own script averages the atoms' charges, and gives any maximum of the density on a bond between two like atoms of a non-metal or metalloid to those atoms.", "Electrons between the atoms, as in an electride, count as an atom's unless the density has a maximum there.", "The values leave out spin–orbit coupling."], "values": {"mean_charges_e": {"Sr": 1.23, "Pt": -1.82, "Ag": -1.29}, "charges_of_unlike_sites_e": {"Sr1": 1.23, "Sr2": 1.2, "Sr3": 1.26, "Sr4": 1.24, "Sr5": 1.31, "Sr6": 1.16, "Pt1": -2.06, "Pt2": -1.62, "Pt3": -1.8, "Ag1": -1.58, "Ag2": -1.0}, "mean_basin_volumes_Å3": {"Sr": 24.3, "Pt": 41.1, "Ag": 43.1}}, "structure": {"cell": {"a": 12.215, "b": 9.335, "c": 8.268, "beta": 109.15}, "sites": [["Sr", "2a", 0, 0, 0], ["Sr", "2a", 0.0078, 0, 0.5261], ["Sr", "2a", 0.4847, 0, 0.9978], ["Sr", "2a", 0.4943, 0, 0.5154], ["Sr", "4b", 0.2173, 0.238, 0.8684], ["Sr", "4b", 0.2368, 0.2333, 0.3761], ["Pt", "2a", 0.2749, 0, 0.1447], ["Pt", "2a", 0.282, 0, 0.6513], ["Pt", "4b", 0.4371, 0.2518, 0.7276], ["Ag", "2a", 0.781, 0, 0.153], ["Ag", "2a", 0.7856, 0, 0.6496]], "relaxed_in": "r²SCAN", "starting_structure": "a calculated one from the Alexandria database"}, "ground_state": {"method": "r²SCAN", "program": "our DFT code", "energy_above_hull_meV_per_atom": 30, "magnetic_order": "none"}, "run_times": {"this_property": ["Our DFT code, r²SCAN single point with Bader charges (14 atoms, 243 k-points): 44 s on 16 vCPUs (AMD EPYC)."]}}